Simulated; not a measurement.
{"formula": "Pb3SnTe4", "space_group": "Pmn2_1", "property": "large polarons", "method": {"name": "r²SCAN+rVV10, by Fröhlich's model and Feynman's solution of it, from the band masses, the Born charges and the vibrations at Γ, with the response to a field in r²SCAN", "program": "dft", "known_error": "In our tests on six simple semiconductors and halides, the electrons' coupling lay within 20% of the value that follows from measurements in five (listed by Devreese, arXiv:cond-mat/0004497) and was half of it in CuCl (whose measured phonon we took from memory), and holes, edges of d or f bands and compounds of Pb, Bi or Po weren't tested."}, "notes": ["Spin–orbit coupling is left out. Where an edge is made of the levels of Pb or Sn or Te, other than s levels, it can change that carrier's mass severalfold, and the other values change with the mass.", "Masses are in electron masses, at the polar phonons' energy from each band edge, and α is the Fröhlich coupling. The model leaves out short-range forces, which can trap a carrier whatever its α.", "Here k is in the reciprocal vectors of the cell that is given.", "The remaining notes are on the crystal's structure and ground state.", "The ground state's two gaps alone don't show whether spin–orbit coupling has inverted the bands.", "Without spin–orbit coupling, the gap in r²SCAN+rVV10 of a compound of Pb, Bi or Po can be far wider than the real one, as it is in PbTe and Bi₂Te₃.", "With spin–orbit coupling a gap in r²SCAN+rVV10 is usually too narrow, unless the bands are inverted, so it needn't be nearer the real one than the gap without."], "caution": "Some of these results are doubtful; see the notes after them.", "structure": {"cell": {"a": 8.939, "b": 10.896, "c": 6.515}, "sites": [["Pb", "2a", 0, 0.1804, 0], ["Pb", "4b", 0.2262, 0.6602, 0.0023], ["Sn", "2a", 0, 0.8448, 0.514], ["Te", "2a", 0, 0.1789, 0.4941], ["Te", "2a", 0, 0.8781, 0.9784], ["Te", "4b", 0.2256, 0.6465, 0.493]], "relaxed_in": "r²SCAN+rVV10", "starting_structure": "a calculated one from the Alexandria database"}, "values": {"electron_frohlich_coupling": null, "electron_polaron_binding_meV": null, "electron_polaron_mass_m_e": null, "hole_frohlich_coupling": null, "hole_polaron_binding_meV": null, "hole_polaron_mass_m_e": null, "mean_longitudinal_polar_phonon_meV": null}, "ground_state": {"method": "r²SCAN+rVV10", "program": "dft", "energy_above_hull_meV_per_atom": 155, "magnetic_order": "none"}, "notes_on_the_results": {"notes": ["A vibration at Γ is too near zero to tell whether the crystal would distort. It lies at 18i cm⁻¹, and its kinetic energy is 48% Te and 45% Pb.", "ε∞ is 14.47. What follows is for the undistorted crystal, and leaves out any vibration that stays imaginary with the long wave's own field. By the others, 1/ε∞ − 1/ε₀, as a mean over directions, is 0.0434. The longitudinal polar modes that screen most lie between 7 and 17 meV. Of all this, only ε∞ counts as a value.", "Electrons, at a point near k = (0.41, 0, 0.07): the conductivity mass is 0.49, and α uses ⟨√m⟩² = 0.61. Summed over the polar modes, α is 1.15, and with a mean phonon of 12 meV the length √(ħ/2mω) is 22.5 Å. The polaron is bound by 14.5 meV, and its mass is 0.65. With the band's anisotropy, the coupling is taken to add to the polaron's mass as α = 1.54 would in a round band. By direction and band, the masses run from about 0.27 to 3.7 or more, so one mass stands for them only roughly. Another valley at a point near k = (0, 0, 0.45), 0.10 eV further from the gap, is left out. None of these numbers for the electrons counts as a value, since the crystal may distort.", "Holes, at a point near k = (0.2, 0.01, 0.43): the conductivity mass is 0.33, and α uses ⟨√m⟩² = 0.44. Summed over the polar modes, α is 0.96, and with a mean phonon of 12 meV the length √(ħ/2mω) is 27.0 Å. The polaron is bound by 11.6 meV, and its mass is 0.43. With the band's anisotropy, the coupling is taken to add to the polaron's mass as α = 1.34 would in a round band. By direction and band, the masses run from about 0.15 to 1.5 or more, so one mass stands for them only roughly. Another valley at a point near k = (0.43, 0, 0), 0.12 eV further from the gap, is left out. None of these numbers for the holes counts as a value, since the crystal may distort.", "With so narrow a calculated gap, ε∞ and a light band's mass can be far off, and the polarons' values with them.", "The remaining notes are on the crystal's structure and ground state.", "Another structure of this formula, one from the Materials Project in space group P4/mmm, lies 151 meV per atom below the crystal."]}, "run_times": {"this_property": ["r²SCAN+rVV10 finite-difference Γ-point phonons with their ground state, 2 runs (16 atoms): 4.1 min (54 k-points) and 24 min (144 k-points) on 16 vCPUs.", "r²SCAN DFPT permittivity and Born charges with their ground state (16 atoms, 54 k-points, 250-point k-mesh for the density and further k-points of its own for the field's response): 11 min on 16 vCPUs (AMD EPYC).", "r²SCAN+rVV10 single point with band energies, 10 runs (16 atoms, 54 k-points): from 9 s (bands at 1 k-point) to 95 s (bands at 393 k-points) on 16 vCPUs (AMD EPYC), summing to 4.1 min.", "Together these used 12 vCPU-hours."]}}